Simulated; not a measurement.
{"formula": "Ga4SnO7", "space_group": "Pmn2_1", "property": "Seebeck coefficient against doping and temperature", "of": {"carriers": "electrons"}, "method": {"name": "Boltzmann equation at a constant relaxation time, on r²SCAN's bands with spin–orbit coupling", "program": "The DFT code and BoltzTraP2 26.3.1", "known_error": "In our only tests with gaps over 1 eV in r²SCAN, on three oxides and TiCoSb, whose gaps reach 2.2 eV, it fell short of all 14 measured coefficients, typically by a third. Our checks add no k-points between the lines that a note describes, so a value can occasionally be off by several times what they show, above all where many bands cross near an edge, as in a supercell."}, "notes": ["Each mass is that of one parabolic band with as many electrons and the same conductivity or Seebeck coefficient.", "The values without an axis are for grains of all orientations side by side.", "While one sign of carrier conducts, the coefficient depends on how the relaxation time changes with energy, and not on its length. The second set of values has scattering in proportion to the density of states, which in doped crystals missed measurements by more, nearly always falling short, and sometimes had the wrong sign.", "The highest power factor is sought among the dopings of 10¹⁷ to 10²¹ per cm³ that give the coefficient the carriers' own sign, and leave the Fermi level within 0.5 eV of the gap.", "Doping only moves the Fermi level in the static crystal's bands, which is crude at 10²¹ per cm³. Phonon drag and polarons are left out, and whether the crystal can be so doped or so heated isn't calculated.", "The remaining notes are on the crystal's structure and ground state.", "The gap in r²SCAN is typically 20 to 30% too narrow, by our tests."], "values": {"net_doping_per_cm3": [1e+18, 1e+19, 1e+20, 1e+21], "seebeck_coefficient_microvolt_per_K": {"300 K": [-468, -273, -106, -25], "600 K": [-559, -362, -176, -56], "900 K": [-615, -418, -227, -86]}, "seebeck_coefficient_with_scattering_by_density_of_states_microvolt_per_K": {"300 K": [-420, -228, -69, 13], "600 K": [-504, -307, -123, -5], "900 K": [-553, -356, -164, -29]}, "seebeck_coefficient_by_axis_microvolt_per_K": {"a": {"300 K": [-468, -274, null, 41], "600 K": [null, null, null, null], "900 K": [null, null, null, null]}, "b": {"300 K": [-468, -274, -107, -32], "600 K": [-562, -365, -180, -64], "900 K": [-622, -424, -234, -93]}, "c": {"300 K": [-468, -273, -106, -29], "600 K": [-560, -364, -179, -61], "900 K": [-619, -421, -231, -91]}}, "conductivity_over_relaxation_time_1e18_per_ohm_m_s": {"300 K": [0.037, 0.37, 3.5, 21], "600 K": [0.034, 0.34, 3.2, 21], "900 K": [0.03, 0.3, 2.9, 20]}, "conductivity_over_relaxation_time_by_axis_1e18_per_ohm_m_s": {"a": {"300 K": [0.017, 0.17, null, 4.9], "600 K": [null, null, null, 4.3], "900 K": [null, null, null, 3.9]}, "b": {"300 K": [0.042, 0.42, 4.0, 27], "600 K": [0.039, 0.39, 3.7, 26], "900 K": [0.035, 0.35, 3.4, 26]}, "c": {"300 K": [0.052, 0.52, 4.9, 32], "600 K": [0.048, 0.48, 4.6, 31], "900 K": [0.043, 0.43, 4.1, 30]}}, "fermi_level_above_the_conduction_band_bottom_eV": {"300 K": [-0.08, -0.01, 0.09, 0.34], "600 K": [-0.21, -0.09, 0.06, 0.33], "900 K": [-0.37, -0.19, 0.01, 0.31]}, "conductivity_mass_in_electron_masses": {"300 K": [0.76, 0.77, 0.8, 1.3], "600 K": [0.83, 0.83, 0.88, 1.4], "900 K": [0.94, 0.94, 0.99, 1.4]}, "seebeck_mass_in_electron_masses": {"300 K": [0.82, 0.82, 0.83, 0.83], "600 K": [0.83, 0.83, 0.84, 0.94], "900 K": [0.86, 0.86, 0.87, 1.0]}, "highest_power_factor_over_relaxation_time_1e10_W_per_m_K2_s": {"300 K": 4.0, "600 K": 10, "900 K": 17}, "doping_at_that_power_factor_per_cm3": {"300 K": 6e+19, "600 K": 1e+20, "900 K": 3e+20}, "seebeck_coefficient_at_that_power_factor_microvolt_per_K": {"300 K": -136, "600 K": -149, "900 K": -152}, "gap_of_these_bands_eV": 3.12}, "structure": {"cell": {"a": 12.953, "b": 5.329, "c": 5.065}, "sites": [["Ga", "4b", 0.1195, 0.1704, 0], ["Ga", "4b", 0.2441, 0.681, 0.0185], ["Sn", "2a", 0, 0.6689, 0.3467], ["O", "2a", 0, 0.329, 0.1061], ["O", "4b", 0.1188, 0.8344, 0.0965], ["O", "4b", 0.1425, 0.1784, 0.651], ["O", "4b", 0.2253, 0.3591, 0.1608]], "relaxed_in": "r²SCAN", "starting_structure": "a calculated one from the Alexandria database"}, "ground_state": {"method": "r²SCAN", "program": "dft", "energy_above_hull_meV_per_atom": 95, "magnetic_order": "none"}, "notes_on_the_results": {"notes": ["The bands have a gap of 3.12 eV, against a gap of 3.13 eV without spin–orbit coupling.", "The sums count the calculated bands' states within 1.2 eV of the band edges, with BoltzTraP2's limit on the Fermi function's argument (fd._FD_XMAX) set to 60. For the second set, our script finds the mean squared velocity at each energy in bins of 0.005 meV, on up to eight randomly shifted k-meshes.", "BoltzTraP2 interpolated the bands from 576 k-points that symmetry leaves distinct, and misses further points near the edges by about 1 meV. The crystal's lattice planes lie up to 13.0 Å apart, so each k-point near a band edge was put on a line of 16 across the zone, at right angles to those planes. As a check, the sums were repeated with lines of half as many, and with a Fourier series that is smoother from one line to the next, each time with other random shifts. That changes the given tables of Seebeck coefficients and conductivities by 5% or less, with a coefficient's size taken as at least 86 μV/K and at most 500. Any that it changes by over 5%, or doesn't give, is null, as is an axis's coefficient wherever its conductivity is. So is any mass or power factor that rests on one, or itself changes by over 10%, or whose best doping isn't settled."]}, "run_times": {"this_property": ["r²SCAN+SOC single point with band energies, 3 runs (24 atoms, 36 k-points): from 45 s (bands at 27 k-points) to 2.0 min (bands at 137 k-points) on 16 vCPUs (AMD EPYC), summing to 3.5 min.", "r²SCAN+SOC single point with band energies, 3 runs (24 atoms, 36 k-points): from 4.6 min (bands at 141 k-points) to 8.3 min (bands at 142 k-points) on 16 vCPUs (Intel Xeon), summing to 20 min.", "BoltzTraP2, band interpolation and Boltzmann transport, 3 runs (24 atoms, 18 bands): from 14 s (315 irreducible k-points) to 32 s (576 irreducible k-points) on 4 vCPUs (AMD EPYC), summing to 67 s.", "Together these used 6.3 vCPU-hours."]}}